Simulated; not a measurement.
{"formula": "PbS", "space_group": "Fm-3m", "property": "a dopant's or impurity's charge states, levels and formation energy", "of": {"defect": "O on S's site"}, "series": ["Guests on S's site in PbS (Fm-3m)", "O on S's site in different crystals"], "results": {"r²SCAN+rVV10": {"method": {"name": "r²SCAN+rVV10 supercell at one k-point, searched from several starting structures in PBEsol, corrected for its size, and set against HSE06's band edges, with the energies of the states that are stable or nearly so from a larger supercell of 128 atoms at four k-points", "program": "VASP 6.6.1 for the supercells and the alignment of the band edges, and our DFT code for the host's permittivities, gap in HSE06 and competing phases, with our own scripts for the search, the relaxations and the size correction", "known_error": "As it's run here, against 16 measured levels of s and p elements on a site (12 in Si or Ge), this method was 0.09 eV off on average, or 7% of the gap (34% at worst), where guessing mid-gap is 31% off. That passed our mark. It gave no value for 2 more. For impurities of all sorts it missed our pass mark in Ge, since it lacked over a fifth of the levels and it often mistook the change from one guest to another: 29 levels were 24% of the gap off on average, and mostly too high. The tests of the method as it's run here weren't blind: the calculation, and our rules for which values count, were refined after results on those cases had been seen, though nothing was fitted to them. Formation energies were checked only for 8 interstitial 3d metals in Si, and were 0.43 eV (16%) from measured ones on average, and mostly too low.", "formation_energies": "They are VASP's, all raised by 0.10 eV, which is our DFT code's difference from it on single points at a charge of 0, each with its own elements. That is because VASP's PAW files here are lighter."}, "values": {"host_band_gap_in_HSE06_eV": 0.8, "stable_charges": [0], "transition_levels": [], "formation_energy_with_fermi_level_at_valence_band_top_eV": {"0": 0.78}, "formation_energy_with_fermi_level_in_mid_gap_eV": 0.78, "growth_for_these_energies": {"favours_the_defect": "most", "chemical_potentials_from_elements_at_0_K_eV": {"O": -2.54, "S": -1.34}, "in_equilibrium_with": ["solid PbO from the Materials Project"]}}, "bader_charges": {"method": "Bader's partition of r²SCAN+rVV10's density in our DFT code, on VASP's structures and spins, in units of e. They are usually much smaller than formal charges.", "by_the_cell's_charge": {"0": {"guest": -1.23, "atom_that_it_replaces": -1.06, "nearest_neighbours": [{"element": "Pb", "count": 3, "mean_charge": 1.13, "in_the_perfect_crystal": 1.06}]}}}, "second_code": {"method": "Our DFT code repeated the stable states in r²SCAN+rVV10 as single points on VASP's structures and spins, with its own PAW files and its own energies of the elements. It then searched each for a lower electronic state, with the spin free and the atoms held. The structures, the band edges, any change in a larger supercell and any hydrogen-like estimate are taken from the first calculation, so those aren't checked.", "formation_energy_from_the_elements_in_mid_gap": {"VASP_eV": -0.53, "dft_eV": -0.42, "difference_as_percent": 19.6}, "search_by_charge": {"0": "It found no state more than 0.05 eV lower."}}}, "HSE06": {"method": {"name": "HSE06 supercell at one k-point, with the atoms relaxed from where r²SCAN+rVV10 left them after a search in PBEsol, and corrected for its size, with r²SCAN+rVV10's changes of energy in a larger supercell of 128 atoms at four k-points", "program": "Our DFT code, after the semilocal runs in VASP 6.6.1, with our own scripts for the search, the relaxations and the size correction", "known_error": "As it's run here, against 18 measured levels of s and p elements on a site (13 in Si or Ge), this method was 0.08 eV off on average, or 9% of the gap (36% at worst), and mostly too high, where guessing mid-gap is 32% off. That passed our mark. For impurities of all sorts it missed our pass mark in Ge, since it lacked over a fifth of the levels and it often mistook the change from one guest to another: 30 levels were 24% of the gap off on average, and mostly too high. The tests of the method as it's run here weren't blind: the calculation, and our rules for which values count, were refined after results on those cases had been seen, though nothing was fitted to them."}, "values": {"host_band_gap_eV": 0.8, "stable_charges": [0], "transition_levels": []}}, "DD-RSH-CAM": {"method": {"name": "DD-RSH-CAM supercell at one k-point, with the atoms relaxed from where r²SCAN+rVV10 left them after a search in PBEsol, and corrected for its size, with r²SCAN+rVV10's changes of energy in a larger supercell of 128 atoms at four k-points", "program": "Our DFT code, after the semilocal runs in VASP 6.6.1, with our own scripts for the search, the relaxations and the size correction", "known_error": "As it's run here, against 16 measured levels of s and p elements on a site (13 in Si or Ge), this method was 0.10 eV off on average, or 10% of the gap (42% at worst), and mostly too high, where guessing mid-gap is 31% off. That passed our mark. It gave no value for 2 more. For impurities of all sorts it missed our pass mark in Ge, since it lacked over a fifth of the levels and it often mistook the change from one guest to another: 30 levels were 23% of the gap off on average, and mostly too high. The tests of the method as it's run here weren't blind: the calculation, and our rules for which values count, were refined after results on those cases had been seen, though nothing was fitted to them."}, "values": {"host_band_gap_eV": 0.59, "stable_charges": [0], "transition_levels": []}}}, "agreement": "The functionals r²SCAN+rVV10, HSE06 and DD-RSH-CAM agree that this defect stays neutral, with no donor or acceptor level. These results aren't independent: the hybrids start from r²SCAN+rVV10's structures and spins, or from each other's, and try no other charge, and r²SCAN+rVV10 takes HSE06's band edges.", "formation_energy_from_the_elements_in_mid_gap": {"about": "The guest comes from its element at 0 K, and any atom that it replaces returns to its own, so no compound limits their chemical potentials. The Fermi level is in the middle of HSE06's gap, and each method has its own lowest charge there. The elements have r²SCAN's structures and magnetic orders in each method, but for weak moments and moves worth under 0.05 eV, and any change that r²SCAN found in a larger supercell is added in each. Unless it's noted otherwise, the r²SCAN and rev-vdW-DF2 values are VASP's, shifted by our DFT code's difference from it on single points in r²SCAN. The HSE06 value comes from the same code and supercells as its levels, with no dispersion forces. The rev-vdW-DF2 value comes from single points in VASP on r²SCAN's structures and spins, at each charge within 0.5 eV of the lowest in r²SCAN. HSE06's and rev-vdW-DF2's formation energies haven't been checked against measurements.", "r²SCAN+rVV10": {"program": "VASP, shifted towards our DFT code", "charge": 0, "energy_eV": -0.42}, "HSE06": {"program": "our DFT code", "charge": 0, "energy_eV": -0.3, "by_charge_with_fermi_level_at_valence_band_top_eV": {"0": -0.3}}, "rev-vdW-DF2": {"program": "VASP, shifted towards our DFT code", "charge": 0, "energy_eV": -0.48}, "agreement": {"on_the_sign": "they agree", "spread_eV": 0.18, "spread_as_percent_of_the_mean_size": 45}}, "explaining_quantities": {"about": "These are for the first supercell, and the charges that came out stable, except those whose energy is only an estimate. Each functional relaxes from the last one's structure, and stops once it's predicted to gain under 8 meV more (16 in r²SCAN, after its first step), so distances may be a few hundredths of an Å off its own minimum, or still the last one's. One k-point can split bonds that should be equal, by as much as 6% for a soft centre in a narrow gap, and so a splitting of that size doesn't show a real distortion. A guest's move off its site may be false too. Orbitals are Kohn–Sham ones at the supercell's one k-point, which misses the band edges, and count from that functional's own valence-band top with no correction for the cell's charge, so they aren't transition levels. The nearest atoms needn't all be bonded.", "host_band_edges_on_r²SCAN+rVV10's_structure_with_the_mean_potentials_aligned": {"r²SCAN+rVV10": {"valence_band_top_eV": 0.0, "conduction_band_bottom_eV": 0.6}, "HSE06": {"valence_band_top_eV": -0.15, "conduction_band_bottom_eV": 0.66}}, "host_static_permittivity_in_r²SCAN_principal_values": [217.1, 217.1, 217.1], "r²SCAN+rVV10": {"moments_and_shares": "within VASP's atomic spheres", "nearest_atoms_of_the_replaced_atom_Å": {"Pb": [2.97, 2.97, 2.97, 2.97, 2.97, 2.97]}, "by_charge": {"0": {"nearest_atoms_Å": {"Pb": [2.33, 2.33, 2.36, 3.43, 3.43, 3.47]}, "guest_off_its_site_Å": 0.66, "largest_move_of_a_host_atom_Å": 0.36, "the_cell's_moment_μB": 0, "highest_filled_orbital": {"eV": -0.41, "percent_on_the_guest": 0}, "lowest_empty_orbital": {"eV": 0.86, "percent_on_the_guest": 3}}}}, "HSE06": {"moments_and_shares": "Hirshfeld's and Voronoi's, in our DFT code", "nearest_atoms_of_the_replaced_atom_Å": {"Pb": [2.97, 2.97, 2.97, 2.97, 2.97, 2.97]}, "by_charge": {"0": {"nearest_atoms_Å": {"Pb": [2.3, 2.31, 2.33, 3.53, 3.53, 3.57]}, "guest_off_its_site_Å": 0.74, "largest_move_of_a_host_atom_Å": 0.36, "the_cell's_moment_μB": 0, "highest_filled_orbital": {"eV": -0.47, "percent_on_the_guest": 0}, "lowest_empty_orbital": {"eV": 1.14, "percent_on_the_guest": 3}}}}, "DD-RSH-CAM": {"moments_and_shares": "Hirshfeld's and Voronoi's, in our DFT code", "nearest_atoms_of_the_replaced_atom_Å": {"Pb": [2.97, 2.97, 2.97, 2.97, 2.97, 2.97]}, "by_charge": {"0": {"nearest_atoms_Å": {"Pb": [2.27, 2.27, 2.3, 3.56, 3.57], "S": [3.57]}, "guest_off_its_site_Å": 0.82, "largest_move_of_a_host_atom_Å": 0.37, "the_cell's_moment_μB": 0, "highest_filled_orbital": {"eV": -0.51, "percent_on_the_guest": 0}, "lowest_empty_orbital": {"eV": 0.94, "percent_on_the_guest": 3}}}}}, "structure": {"host": {"relaxed_in": "r²SCAN+rVV10", "relaxed_by": "our DFT code", "cell": {"a": 5.942}, "sites": [["Pb", "4a", 0, 0, 0], ["S", "4b", 0.5, 0.5, 0.5]], "starting_structure": "a measured one from the Crystallography Open Database"}, "defect_in_r²SCAN+rVV10": {"supercell_vectors_Å": [[8.913, 0.0, -8.913], [0.0, 8.913, -8.913], [8.913, 8.913, 0.0]], "the_16_nearest_atoms_from_the_guest_by_charge_Å": {"0": [["Pb", 2.27, -0.38, -0.36], ["Pb", -0.36, -0.38, 2.27], ["Pb", -0.36, 2.3, -0.36], ["Pb", -0.42, -0.46, -3.37], ["Pb", -3.37, -0.46, -0.42], ["Pb", -0.42, -3.42, -0.42], ["S", -0.3, 2.54, 2.66], ["S", 2.66, 2.54, -0.31], ["S", 2.66, -0.41, 2.66], ["S", -0.3, 2.53, -3.3], ["S", -3.3, 2.53, -0.31], ["S", -3.29, -0.4, 2.67], ["S", 2.68, -0.4, -3.3], ["S", -0.3, -3.43, 2.65], ["S", 2.66, -3.42, -0.3], ["Pb", 2.6, 2.57, 2.6]]}}}, "notes": {"on all the methods": ["Charges from +2 to −2 were calculated, in a supercell of 54 atoms whose images lie 12.6 Å apart. There, at one mean-value k-point, away from Γ, VASP relaxed 32 defect structures with PBEsol, and then, with r²SCAN+rVV10, the best at each charge that the defect held. A relaxation stops, often at its first step in the second functional, once it is predicted to gain under 4 meV more in the first or 8 meV in the second (16 after its first step), and that gain is counted. One that runs out of steps may have up to 50 meV left. The size correction (after Kumagai and Oba) uses a static permittivity of over 200. Of the structures in PBEsol, 12 began from random distortions, at a charge of 0. Where PBEsol left other forms near the best there, the lowest few were relaxed in r²SCAN+rVV10 too. Last, one in PBEsol began from the best structure of a nearby charge. That stage found no clearly lower state that is counted.", "An electron that might trap itself beside it wasn't sought.", "Only the nearest neighbours are listed, so longer bonds may be left out.", "Every value leaves out spin–orbit coupling, which in r²SCAN+rVV10 narrows the host's gap by 0.48 eV (82%).", "The host was relaxed with its symmetry kept. On a coarser k-mesh that both codes took, VASP's gap with the supercell's PAW files differs from our DFT code's in HSE06 by +0.011 eV (+1.4%), and in DD-RSH-CAM by +0.051 eV (+8.7%). The conduction-band bottom is set by our DFT code's gap, so depths below it from VASP's cells would change by as much against VASP's own.", "DD-RSH-CAM's share of exact exchange comes from the electronic permittivity in r²SCAN, and wasn't made self-consistent. Fitted to the screening in the random-phase approximation on r²SCAN's bands, its inverse range is 1.22 Å⁻¹.", "Spin–orbit coupling closes the host's gap in r²SCAN, or nearly does, and may invert its bands, so that gap's change may understate how far the edges move.", "The search can still miss a lower structure. In 91 settled defects of a random sample, twelve further random starting structures at each charge that they held lowered the least energy at some Fermi level by over 0.1 eV in 11, in r²SCAN's first supercell. The median of those falls was 0.4 eV (17% of the gap), and the largest 1.9 eV. Counting unstable charges too, 27 of 424 states fell by over 0.1 eV. This record's values include no such further random structures.", "To scale any error here, 0.1 eV is 12% of this crystal's gap in HSE06. The tests and other runs of ours that the methods' notes cite mostly used earlier builds of the programs."], "on r²SCAN+rVV10": ["Aligned by the mean electrostatic potential, HSE06's valence-band top lies 0.15 eV below r²SCAN+rVV10's, and its conduction-band bottom 0.06 eV above r²SCAN+rVV10's, whose gap is 0.60 eV with the supercell's settings. Unless it is said below, a deep level stays put while those edges move, so its depth changes by that edge's shift.", "With r²SCAN+rVV10, VASP also relaxed the states that are stable or nearly so in a larger supercell, of 128 atoms whose images lie 16.8 Å apart, and corrected them likewise. That changed their energies by +0.13 eV at 0. In that cell they and the perfect crystal were last relaxed with four k-points in place of one, which by itself changed their energies by up to 0.01 eV. The results include those changes, while the structures are the first cell's. Any other charge takes the change of the nearest one that was repeated. Counting from the valence-band top, the first cell alone gave no level in the gap. A still larger cell might move the formation energy by up to as much again, either way.", "The defect is neutral at every Fermi level, with no level in the gap.", "At a charge of 0, it has 3 Pb at 2.33 to 2.36 Å, where S had 6 Pb at 2.97 Å (of which 3 Pb are now 3.43 to 3.47 Å away), and lies 0.7 Å off the site.", "With the Fermi level at the valence-band top, the formation energy is 2.23 eV at a charge of +2 and 2.81 eV at +1. By these runs those charges are never stable, and in a larger cell the defect may not keep them.", "O₂ is taken as no richer than at 1000 K and 1 bar, and all else is at 0 K.", "The chemical potentials rest on energies at 0 K in r²SCAN+rVV10, by our DFT code, of the elements, the host and any competing phases, each relaxed within its symmetry and searched for lower magnetic states in small cells. Those phases were picked from lists of known and predicted crystals by earlier calculations and learned potentials' estimates, so one may have been missed. Unmeasured cells that seem to be only the host with a little of the guest weren't counted.", "The formation energy depends only on the difference between the two chemical potentials, and other pairs may give the same."], "on HSE06": ["Our DFT code then relaxed the perfect cell and three of the defect's structures in HSE06, on the same lattice but without dispersion forces. The perfect cell's atoms hardly moved. The valence-band top is the perfect cell's highest level, moved by HSE06's step from its k-point to the true top, and the gap of 0.8 eV is HSE06's by our DFT code.", "At each structure's end our DFT code searched for a lower electronic state, with the net spin free. The atoms were held in that search, so it can miss a state that is lower only once they have moved. For the states that count it found none more than 0.03 eV lower.", "With r²SCAN+rVV10, VASP also relaxed the states that are stable or nearly so in a larger supercell, of 128 atoms whose images lie 16.8 Å apart, and corrected them likewise. That changed their energies by +0.13 eV at 0. In that cell they and the perfect crystal were last relaxed with four k-points in place of one, which by itself changed their energies by up to 0.01 eV. HSE06 wasn't run in that cell, and its energies at those charges are given the same changes. Any other charge takes the change of the nearest one that was repeated.", "The defect is neutral at every Fermi level, with no level found in the gap. No positive state was found to be stable in the gap. No negative state was found to be stable in the gap.", "Counting from the valence-band top, the study from r²SCAN+rVV10's energies, in the same gap, has no level in the gap.", "At a charge of 0, it has 3 Pb at 2.30 to 2.33 Å, where S had 6 Pb at 2.97 Å (of which 3 Pb are now 3.53 to 3.57 Å away), and lies 0.7 Å off the site.", "The defect's own relaxation in HSE06 gained 0.05 eV at +2, 0.04 eV at +1 and 0.04 eV at 0."], "on DD-RSH-CAM": ["Our DFT code then relaxed the perfect cell and three of the defect's structures in DD-RSH-CAM, on the same lattice but without dispersion forces. The perfect cell's atoms hardly moved. The valence-band top is the perfect cell's highest level, moved by DD-RSH-CAM's step from its k-point to the true top, and the gap of 0.6 eV is DD-RSH-CAM's by our DFT code. DD-RSH-CAM's share of exact exchange falls from 100% at short range to 7% at long range, which is the inverse of the crystal's electronic permittivity, and is half way between at 0.4 Å.", "At each structure's end our DFT code searched for a lower electronic state, with the net spin free. The atoms were held in that search, so it can miss a state that is lower only once they have moved. For the states that count it found none more than 0.03 eV lower.", "With r²SCAN+rVV10, VASP also relaxed the states that are stable or nearly so in a larger supercell, of 128 atoms whose images lie 16.8 Å apart, and corrected them likewise. That changed their energies by +0.13 eV at 0. In that cell they and the perfect crystal were last relaxed with four k-points in place of one, which by itself changed their energies by up to 0.01 eV. DD-RSH-CAM wasn't run in that cell, and its energies at those charges are given the same changes. Any other charge takes the change of the nearest one that was repeated.", "The defect is neutral at every Fermi level, with no level found in the gap. No positive state was found to be stable in the gap. No negative state was found to be stable in the gap.", "Counting from the valence-band top, the study from r²SCAN+rVV10's energies, in HSE06's gap of 0.8 eV, has no level in the gap.", "At a charge of 0, it has 3 Pb at 2.27 to 2.30 Å, where S had 6 Pb at 2.97 Å (of which 3 Pb are now 3.56 to 3.61 Å away), and lies 0.8 Å off the site.", "The defect's own relaxation in DD-RSH-CAM gained 0.04 eV at +2, 0.05 eV at +1 and 0.05 eV at 0."]}, "run_times": ["HSE06 single point, with a search for lower states, in our DFT code (54 atoms): 1,338 s on 8 vCPUs (Intel Xeon).", "HSE06 relaxation, with a search for lower states, in our DFT code, 4 runs (54 atoms): 324 to 1,755 s each on 8 vCPUs (AMD EPYC, Intel Xeon).", "HSE06 band edges of the host in our DFT code (2 atoms): 18 s on 16 vCPUs (Intel Xeon).", "DD-RSH-CAM single point, with a search for lower states, in our DFT code (54 atoms): 487 s on 8 vCPUs (AMD EPYC).", "DD-RSH-CAM relaxation, with a search for lower states, in our DFT code, 4 runs (54 atoms): 248 to 2,334 s each on 8 vCPUs (AMD EPYC).", "DD-RSH-CAM band edges of the host in our DFT code (2 atoms): 14 s on 16 vCPUs (AMD EPYC).", "HSE06 single point of a reference in our DFT code, 2 runs (2 to 32 atoms): 10 to 114 s each on 8 vCPUs (AMD EPYC).", "r²SCAN+rVV10 single point, with a search for lower states, in our DFT code, 2 runs (54 atoms): 52 to 68 s each on 8 vCPUs (AMD EPYC).", "r²SCAN+rVV10 single point of a reference in our DFT code, 2 runs (2 to 32 atoms): 8 to 19 s each on 8 vCPUs (AMD EPYC)."]}